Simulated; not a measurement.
{"property": "core-level binding energies and their shifts (XPS)", "surface": "hydroxylated anatase TiO₂(001), with 4.7 terminal OH per nm²", "species": "Ta(NMe2)5 (pentakis(dimethylamido)tantalum), after a reaction on the surface. It has become C10H31N5Ta (with H from the slab, bonded to the surface's O). Within the slab 1 O–H bond opened.", "structure_from": "r²SCAN+rVV10 in our DFT code relaxed it, after a search with a learned potential. That search was for the whole adsorbate and met this product on the way, so other products may lie lower, and the barrier to it wasn't calculated. In that functional it lies at -1.96 eV from the clean slab and the free adsorbate.", "series": ["Core levels of the products of the adsorption of compounds of Ta on hydroxylated anatase TiO₂(001), with 4.7 terminal OH per nm², changing the ligands", "Core levels of the products of the adsorption of Ta(NMe2)5 on hydroxylated crystalline oxides, changing the oxide"], "slab": "The slab was cut from the bulk crystal, with 4 trilayers, of which the lowest 2 are held. Split water has opened every third row of its Ti–O–Ti bridges, at places that were sought with the learned potential PET-MAD and ranked in r²SCAN+rVV10. Its back has the same ending, which is held too. Here its cell has 42 H, 78 O, 36 Ti, Ta, 10 C and 5 N in all, on 1.28 nm², which makes 0.78 of the added species per nm². The spacing of the opened rows is this cell's, and the slab leaves out the real clean face's reconstruction. One OH in six gives no hydrogen bond.", "definition": "A binding energy is the energy that takes one electron out of that atom's core shell, with the other electrons relaxed and the nuclei held, as in the main line of an X-ray photoelectron spectrum (XPS). It counts from the clean face's vacuum level, with the substrate's own lines held where they are on the clean face, as spectra are aligned in practice. A measured spectrum counts from the sample's Fermi level, and so lies several eV lower, so it's the distances between the lines here, the substrate's included, that compare with one. A shift is this line less the other, so that a positive one is a higher binding energy. Its initial-state part is the change in the depth of the shell's Kohn–Sham level without a hole, and its final-state part is the rest, which is negative where the hole is better screened. Satellites, multiplets and vibrations are left out.", "method": "Plane-wave PAW DFT in VASP 6.6.1, in r²SCAN, HSE06 and PBEsol, all on that one structure, with a cutoff of 450 eV, real-space projectors, Gaussian smearing of 0.05 eV, a shifted 2×2 mesh, and the Coulomb kernel cut off across the vacuum. The PAW files are H, O, Ti_sv, Ta_pv, C and N_GW. Each energy is the difference of two self-consistent total energies, with and without the hole (ΔSCF). The hole is spherical and has no spin, and the rest of the core is frozen. The runs have no spin. The electron leaves the slab. Our own classical correction turns the thin slab, with a hole in every cell, into a thick solid with one hole. It treats the hole as a charge in a layered dielectric (after Komsa and Pasquarello, Phys. Rev. Lett. 110, 095505, 2013), whose permittivity is the slab's own answer to a field in r²SCAN. With a hole the bands' fillings are held, with few or no empty bands, so VASP's warnings of too few bands and of their order are expected. The energy is minimised until a step gains under 3 meV, or for at most 16 steps (twice, if those still gain over 30), in PBEsol from the ground state's orbitals, and then in each other functional from the last one's. That aims at the state which grows out of the ground state, though where the hole pulls an empty level down, electrons can drift into it. HSE06 took one point of that mesh, plus r²SCAN's change from there to the whole mesh. Charges are Bader's, from critic2, and count the hole's own. They're only a rough guide to a shift, since a hole makes its atom's basin swell, and the border between two atoms of one element moves easily. So a species' gain of Bader electrons overstates what the hole draws from the slab, most of all where its atom is bonded to the surface. A bond here is a distance within about 0.4 Å of the sum of two covalent radii.", "scale": "The calculation gives only differences, so each functional is made to match one measured line of each element, which no shift depends on: Ta 4f7/2 at 21.6 eV from the Fermi level in tantalum (as given by the X-Ray Data Booklet), with HSE06 made to match r²SCAN on TaCl5 gas instead; N 1s at 405.52 eV in NH3 gas (as given by Jana and Herbert, 2023); C 1s at 290.84 eV in CH4 gas (as given by Wang and Chong, 2025); O 1s at 539.9 eV in H2O gas (as given by Ozaki et al., 2016); Ti 2p3/2 at 453.8 eV from the Fermi level in titanium (as given by the X-Ray Data Booklet), with HSE06 made to match r²SCAN on TiCl4 gas instead. ", "known_errors": "Our lab check was on OH, water and small molecules on oxides, half of them on TiO₂. r²SCAN missed 14 measured shifts between two lines of one element in one sample by 0.30 eV on average, or 11% of their mean size (HSE06 by 0.31 eV and PBEsol by 0.29 eV), and by 1.1 at most, and had the right sign in 14 of the 14 of 0.2 eV or more. It missed 4 distances between lines of unlike elements by 0.34 eV on average, or 0.16% (HSE06 by 0.26 eV and PBEsol by 0.53 eV), and by 0.5 at most. That met our own marks. It had no case like this one, with such a species on this sort of substrate, so these values' errors may be larger. A transition metal's own line in a compound is less sure: r²SCAN missed 6 measured shifts of Ti, Cr, Fe and Co between gases by 0.45 eV on average, or 18% (HSE06 by 0.30 eV). The scale of Ta and Ti is set in a metallic crystal, and carries over to other materials less well. On such scales r²SCAN's binding energies of gases were off from measurements by -0.1 to +0.1 eV for Sn, -1.2 to -0.3 eV for Ti, -1.1 to -0.3 eV for Cr, +0.3 to +0.4 eV for Fe and +0.2 to +0.9 eV for Co (at most 0.3%), and no other element was tested. A distance between such a line and another element's has that error too, and shifts between like compounds should be surer. On the molecules by which we chose the PAW files, r²SCAN's shifts differed on average from those of all-electron PySCF, whose whole core relaxes, by 0.19 eV for Ta (6%; 3 molecules; 0.07 eV in the final-state part alone), 0.04 eV for N (1%; 8 molecules; 0.02 eV in the final-state part alone), 0.05 eV for C (1%; 10 molecules; 0.03 eV in the final-state part alone), 0.03 eV for O (2%; 8 molecules; 0.05 eV in the final-state part alone) and 0.09 eV for Ti (3%; 3 molecules; 0.10 eV in the final-state part alone). In tests on a few insulators and semiconductors, a line moved by 0.03 eV on average and 0.16 at most with the holes twice as far apart, at the same coverage (21 holes, in PBEsol); by 0.03 eV on average and 0.10 at most with a thicker slab (9 holes, in PBEsol); by 0.01 eV on average and 0.08 at most with a finer k-mesh (15 holes, in PBEsol); by 0.03 eV on average and 0.13 at most with a cutoff of 600 eV and exact projectors (9 holes, in r²SCAN). Between our thin slabs of one compound, the distance of the substrate's own lines from each other varies by up to about 0.4 eV (0.7 in SrTiO₃). No shift of a surface species from a free molecule was checked against measurements, and such a one also has the error of the face's vacuum level. The lines are for this coverage, and include the field of the species in the other cells. In three PBEsol tests outside metals, a quarter of the coverage moved a line by 0.14 to 0.37 eV, or 14 to 27% of the species' change to the vacuum level. A line also depends on its structure: bonds 0.02 Å shorter moved one molecule's Hf 4f by 0.22 eV.", "substrate": {"about": "Its own lines are of a hole on one atom near the clean slab's middle, which is only 5 Å under its outermost atoms, moved by their initial-state shifts to the mean of that element's atoms there.", "binding_energy_eV": {"Ti 2p3/2": {"r²SCAN": 463.5, "HSE06": 463.84, "PBEsol": 463.03}, "O 1s": {"r²SCAN": 535.65, "HSE06": 535.76, "PBEsol": 535.69}}, "standard_deviation_of_those_atoms'_levels_in_r²SCAN_eV": {"Ti": 0.06, "O": 0.12}, "electronic_permittivity_in_the_slab's_middle_in_r²SCAN": 5.7, "change_of_the_vacuum_level_from_the_clean_face's_in_r²SCAN_eV": -0.87}, "lines": [{"line": "Ta 4f7/2", "atom": "Ta1", "which_is": "Ta in C10H31N5Ta, bonded to 5 N, and to O of the surface", "atoms_like_it_with_itself": 1, "bond_lengths_ang": {"N": [2.0, 2.02, 2.04, 2.04, 2.48], "surface O": [2.2]}, "height_over_the_clean_face's_outermost_heavy_atom_ang": 2.5, "binding_energy_eV": {"r²SCAN": 29.84, "HSE06": 29.83, "PBEsol": 29.31}, "shifts": [{"from": "free Ta(NMe2)5's Ta bonded to 5 N", "eV": {"r²SCAN": 0.47, "HSE06": 0.49, "PBEsol": 0.42}, "initial-state_part_in_r²SCAN_eV": 1.41, "final-state_part_in_r²SCAN_eV": -0.94}], "in_r²SCAN": {"bader_charge_without_and_with_the_hole_e": [2.63, 2.34], "species'_gain_of_bader_electrons_with_the_hole": 0.16, "correction_for_the_hole's_images_already_included_eV": 3.11}}, {"line": "N 1s", "atom": "N2", "which_is": "N in C10H31N5Ta, bonded to H, 2 C and Ta", "atoms_like_it_with_itself": 1, "bond_lengths_ang": {"H": [1.02], "C": [1.47, 1.48], "Ta": [2.48]}, "height_over_the_clean_face's_outermost_heavy_atom_ang": 2.2, "binding_energy_eV": {"r²SCAN": 404.93, "HSE06": 405.0, "PBEsol": 404.98}, "shifts": [{"from": "free Ta(NMe2)5's N bonded to 2 C and Ta (the mean of 5 such atoms, at 402.88 eV in r²SCAN, which lie from 402.74 to 403.32)", "eV": {"r²SCAN": 2.05, "HSE06": 2.06, "PBEsol": 1.92}, "initial-state_part_in_r²SCAN_eV": 2.3, "final-state_part_in_r²SCAN_eV": -0.25}], "in_r²SCAN": {"bader_charge_without_and_with_the_hole_e": [-1.19, -1.2], "species'_gain_of_bader_electrons_with_the_hole": 0.08, "correction_for_the_hole's_images_already_included_eV": 3.04}}, {"line": "C 1s", "atom": "C3", "which_is": "C in C10H31N5Ta, bonded to 3 H and N", "atoms_like_it_with_itself": 10, "bond_lengths_ang": {"H": [1.09, 1.09, 1.09], "N": [1.48]}, "height_over_the_clean_face's_outermost_heavy_atom_ang": 2.4, "binding_energy_eV": {"r²SCAN": 290.66, "HSE06": 290.7, "PBEsol": 290.61}, "shifts": [{"from": "free Ta(NMe2)5's C bonded to 3 H and N", "eV": {"r²SCAN": -0.01, "HSE06": 0.01, "PBEsol": -0.04}, "initial-state_part_in_r²SCAN_eV": 0.8, "final-state_part_in_r²SCAN_eV": -0.81}], "in_r²SCAN": {"bader_charge_without_and_with_the_hole_e": [0.31, -0.78], "species'_gain_of_bader_electrons_with_the_hole": 0.08, "range_of_the_like_atoms'_initial-state_shifts_from_this_one_eV": [-0.26, 0.27], "correction_for_the_hole's_images_already_included_eV": 3.05}}, {"line": "N 1s", "atom": "N4", "which_is": "N in C10H31N5Ta, bonded to 2 C and Ta", "atoms_like_it_with_itself": 4, "bond_lengths_ang": {"C": [1.45, 1.45], "Ta": [2.02]}, "height_over_the_clean_face's_outermost_heavy_atom_ang": 4.5, "binding_energy_eV": {"r²SCAN": 402.87, "HSE06": 402.9, "PBEsol": 403.04}, "shifts": [{"from": "free Ta(NMe2)5's N bonded to 2 C and Ta (the mean of 5 such atoms, at 402.88 eV in r²SCAN, which lie from 402.74 to 403.32)", "eV": {"r²SCAN": -0.01, "HSE06": -0.04, "PBEsol": -0.01}, "initial-state_part_in_r²SCAN_eV": 0.9, "final-state_part_in_r²SCAN_eV": -0.91}], "in_r²SCAN": {"bader_charge_without_and_with_the_hole_e": [-1.25, -1.19], "species'_gain_of_bader_electrons_with_the_hole": 0.13, "range_of_the_like_atoms'_initial-state_shifts_from_this_one_eV": [-0.12, 0.2], "correction_for_the_hole's_images_already_included_eV": 3.25}}, {"line": "O 1s", "atom": "O5", "which_is": "surface O bonded to Ti, and to Ta of the species", "atoms_like_it_with_itself": 1, "bond_lengths_ang": {"Ti": [1.78], "species Ta": [2.2]}, "hydrogen_bonds": ["accepted from O, 1.71 Å from the H"], "height_over_the_clean_face's_outermost_heavy_atom_ang": 0.3, "binding_energy_eV": {"r²SCAN": 535.29, "HSE06": 535.32, "PBEsol": 535.41}, "shifts": [{"from": "the substrate's own line", "eV": {"r²SCAN": -0.36, "HSE06": -0.44, "PBEsol": -0.28}, "initial-state_part_in_r²SCAN_eV": -0.51, "final-state_part_in_r²SCAN_eV": 0.15}], "in_r²SCAN": {"bader_charge_without_and_with_the_hole_e": [-1.16, -0.74], "correction_for_the_hole's_images_already_included_eV": 2.82}}], "agreement_of_the_functionals": {"shifts_whose_sign_they_agree_on": 3, "shifts_whose_sign_they_disagree_on": 0, "other_shifts_within_0.1_eV_of_zero_in_one_or_more": 2, "their_mean_span": "0.09 eV, or 15% of the shifts' mean size"}, "clean_face's_top_atoms'_binding_energies_in_r²SCAN_eV": ["O bonded to H and Ti, 0.1 Å deep: 536.17", "O bonded to H and Ti, 0.1 Å deep: 536.97", "O bonded to 2 Ti, 0.9 Å deep: 535.73", "O bonded to 3 Ti, 1.9 Å deep: 535.79", "O bonded to 3 Ti, 3.5 Å deep: 535.63"], "structure": {"about": "In Å, with z along the outward normal. The atoms with lines are numbered, and the rest of the species and the slab's nearest atoms follow.", "cell_ang": [[11.325, 0.0, 0.0], [0.0, 11.325, 0.0], [0.0, 0.0, 28.0]], "atoms": ["Ta1 0.00 0.00 0.00", "N2 -2.06 1.36 -0.26", "C3 -1.89 2.81 -0.02", "N4 -0.29 -0.21 1.99", "O5 -0.13 0.49 -2.14", "H -2.20 1.25 -1.26", "C -3.32 0.95 0.39", "H -4.16 1.53 0.00", "H -3.51 -0.11 0.21", "H -3.24 1.12 1.46", "H -1.01 3.17 -0.55", "H -1.75 2.97 1.05", "H -2.76 3.36 -0.35", "C -1.12 -2.82 0.61", "N -1.20 -1.63 -0.23", "C -2.24 -1.82 -1.20", "H -2.07 -3.02 1.11", "H -0.34 -2.72 1.36", "H -0.89 -3.71 -0.01", "H -2.33 -0.94 -1.84", "H -3.22 -2.01 -0.75", "H -2.02 -2.68 -1.85", "C 1.95 2.28 -0.47", "N 0.97 1.74 0.45", "C 0.86 2.62 1.59", "H 2.08 1.62 -1.33", "H 2.93 2.42 0.01", "H 1.61 3.28 -0.82", "H 1.82 2.70 2.12", "H 0.10 2.26 2.29", "H 0.59 3.64 1.28", "C -1.50 -0.57 2.69", "C 0.82 -0.18 2.93", "H -2.30 -0.82 2.00", "H -1.84 0.24 3.35", "H -1.33 -1.45 3.34", "H 1.02 -1.19 3.32", "H 1.73 0.19 2.47", "H 0.60 0.46 3.80", "C 3.03 -0.65 0.29", "N 1.70 -1.03 -0.17", "C 1.78 -2.40 -0.68", "H 3.02 0.34 0.74", "H 3.39 -1.36 1.04", "H 3.74 -0.64 -0.54", "H 2.56 -2.47 -1.43", "H 2.04 -3.10 0.13", "H 0.84 -2.70 -1.12", "H -0.07 2.17 -2.48", "Ti -0.07 -0.23 -3.77", "H 2.78 3.38 -2.17", "H 3.97 1.82 -2.57", "O 3.69 -1.91 -3.38", "O -0.03 3.13 -2.73", "O -3.81 3.35 -2.56", "H -3.95 2.36 -2.55", "O -3.88 -1.94 -3.46", "O -4.24 0.83 -2.61", "O 4.08 0.82 -2.59", "O -0.06 -1.97 -3.41", "O 3.64 3.34 -2.60", "H -5.19 0.81 -2.41", "O -1.98 0.07 -4.35", "Ti -3.85 -0.26 -4.07", "O -1.96 -3.59 -4.53", "O 1.80 0.08 -4.35", "Ti -3.85 -3.61 -4.19", "Ti 3.70 -3.55 -4.18", "Ti -0.07 -3.64 -4.16", "O 1.81 -3.59 -4.52", "Ti 3.70 -0.22 -4.00", "O -3.86 -5.22 -3.36"]}, "run_times": ["the ground state of a slab in VASP, in PBEsol and then r²SCAN, with its answer to a field (172 atoms): 1,966 s on 16 vCPUs (Intel Xeon).", "the ground state of a slab in VASP, in PBEsol and then r²SCAN and then HSE06 (172 atoms): 5,200 s on 16 vCPUs (AMD EPYC).", "a core hole of a slab in VASP, in PBEsol and then r²SCAN, 5 runs (172 atoms): 1,151 to 2,036 s each on 16 vCPUs (AMD EPYC, Intel Xeon).", "a core hole of a slab in VASP, in PBEsol and then r²SCAN and then HSE06, 5 runs (172 atoms): 2,415 to 4,793 s each on 16 vCPUs (AMD EPYC, Intel Xeon)."]}